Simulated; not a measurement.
{"formula": "C16H15FN2O4", "space_group": "P-1", "property": "spin–orbit splittings at the band edges", "method": {"name": "r²SCAN with spin–orbit coupling", "program": "dft", "known_error": "In our tests on 11 semiconductors with no atom heavier than tellurium, r²SCAN's split-off energies were typically 5% under the measured ones (in Carrier and Wei, arXiv:cond-mat/0403409), while its gaps are usually too narrow, and its spin splittings have had only one test against measurement (Sakano et al., arXiv:1205.3005)."}, "notes": ["The bands, and so the gap, were made self-consistent with spin–orbit coupling, with no atom moved.", "The crystal has an inversion, which with time reversal keeps every level twofold, so no band's spins are split.", "Coordinates of k are in the reciprocal axes of the conventional cell.", "The remaining notes are on the crystal's structure and ground state.", "In a crystal of molecules, the gap in r²SCAN+rVV10 was typically 35 to 45% narrower than by G₀W₀ in our tests."], "structure": {"cell": {"a": 7.949, "b": 9.857, "c": 9.953, "alpha": 96.33, "beta": 103.7, "gamma": 98.79}, "sites": [["C", "2i", 0.0335, 0.1548, 0.3181], ["C", "2i", 0.0248, 0.7025, 0.0667], ["C", "2i", 0.0706, 0.3363, 0.7141], ["C", "2i", 0.0834, 0.6835, 0.2216], ["C", "2i", 0.1237, 0.4621, 0.6714], ["C", "2i", 0.1308, 0.8725, 0.9176], ["C", "2i", 0.1705, 0.2322, 0.7061], ["C", "2i", 0.184, 0.7909, 0.0367], ["C", "2i", 0.2204, 0.8152, 0.2809], ["C", "2i", 0.2778, 0.4875, 0.6272], ["C", "2i", 0.2773, 0.8775, 0.1785], ["C", "2i", 0.2878, 0.8585, 0.4242], ["C", "2i", 0.3116, 0.6985, 0.0013], ["C", "2i", 0.3248, 0.2552, 0.6631], ["C", "2i", 0.3774, 0.384, 0.6277], ["C", "2i", 0.4325, 0.3098, 0.0741], ["H", "2i", 0.0232, 0.3949, 1.0047], ["H", "2i", 0.0461, 0.5432, 0.6755], ["H", "2i", 0.08, 0.2367, 0.9446], ["H", "2i", 0.0794, 0.8898, 0.6464], ["H", "2i", 0.1151, 0.241, 0.3947], ["H", "2i", 0.11, 0.0758, 0.2974], ["H", "2i", 0.1312, 0.1334, 0.7386], ["H", "2i", 0.1471, 0.5927, 0.2305], ["H", "2i", 0.3216, 0.586, 0.5962], ["H", "2i", 0.3462, 0.2417, 0.1181], ["H", "2i", 0.4035, 0.1754, 0.6575], ["H", "2i", 0.3626, 0.3338, 0.9744], ["H", "2i", 0.4229, 0.0233, 0.1038], ["H", "2i", 0.4842, 0.0353, 0.2852], ["H", "2i", 0.4926, 0.406, 0.1449], ["O", "2i", 0.0261, 0.7858, 0.8073], ["O", "2i", 0.1757, 0.996, 0.9205], ["O", "2i", 0.3058, 0.5806, 0.0238], ["O", "2i", 0.4323, 0.7673, 0.948], ["N", "2i", 0.3401, 0.8913, 0.5447], ["N", "2i", 0.4026, 0.9879, 0.1909], ["F", "2i", 0.467, 0.591, 0.4058]], "relaxed_in": "r²SCAN+rVV10", "starting_structure": "a measured one from the Crystallography Open Database"}, "values": {"r²SCAN_gap_without_the_coupling_eV": 3.32, "r²SCAN_gap_with_the_coupling_eV": 3.32, "valence_top_at": "zone-boundary point k = (0, 0.5, 0)", "conduction_bottom_at": "zone-boundary point k = (0, 0.5, −0.5)", "valence_spin_splitting_meV": 0, "valence_spin_splitting_coefficient_α_eV_Å": 0, "conduction_spin_splitting_meV": 0, "conduction_spin_splitting_coefficient_α_eV_Å": 0}, "ground_state": {"method": "r²SCAN+rVV10", "program": "dft", "energy_above_hull_meV_per_atom": 262, "magnetic_order": "none"}, "notes_on_the_results": {"notes": ["Without the coupling, neither edge is a threefold level that lies clear of the other bands, so no split-off energy is given."]}, "run_times": {"this_property": ["r²SCAN single point, 2 runs (76 atoms): 16 s (12 k-points) and 51 s (60 k-points) on 16 vCPUs (Intel Xeon).", "r²SCAN single point with band energies, 3 runs (76 atoms, 12 k-points): from 19 s (bands at 15 k-points) to 1.7 min (bands at 76 k-points) on 16 vCPUs (Intel Xeon), summing to 2.5 min.", "r²SCAN+SOC single point with band energies (76 atoms, 12 k-points, with a search for the band edges over many further k-points): 42 s on 16 vCPUs (Intel Xeon).", "Together these used 69 vCPU-minutes."]}}